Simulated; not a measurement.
{"formula": "TlGa2PaCl8", "space_group": "P2/m", "property": "relaxed structure and formation energy", "method": {"name": "r²SCAN+rVV10", "program": "dft", "known_error": "On compounds of Pa to Cm in our tests, with or without rVV10, it missed over 50 measured formation enthalpies by 0.07 to 0.08 eV per atom and 147 volumes by 2.2% on average. Its competing phases and elements may have used any of our builds. Put on one zero, their energies agreed within 0.13 meV per atom in nine of ten, but about one magnetic run in fifty ended in another state."}, "notes": ["The values with spin–orbit coupling rest on a further run, with no atom moved. All the others leave it out. With Pa to Cm we haven't tested the coupling's effect on the formation energy against measurement, and it can differ much between functionals and between programs.", "The hull is built from a list of measured and predicted phases of these elements, in the same method. Most of those were relaxed by a learned potential and then loosely by DFT, which in a few left the potential's cell as it was.", "In our tests the cohesive energies of Th to Cm missed by up to 1 eV per atom.", "Without spin–orbit coupling, which lowers free atoms of Tl, Pb, Bi and Po, the cohesive energy is too high.", "A label such as Cl1 counts that element's sites, in the structure's order.", "Our list of phases has no other structure of this formula, so none was compared.", "Few compounds of Pa have been made, so a missing competing phase is likelier than usual.", "Protactinium has no stable isotope, so this crystal is radioactive.", "Where empty 5f levels set the gap, that in r²SCAN+rVV10 can be far narrower than a hybrid functional's, and we haven't tested it against measurement.", "With spin–orbit coupling a gap in r²SCAN+rVV10 is usually too narrow, so it needn't be nearer the real one than the gap without."], "caution": "Some of these results are doubtful; see the notes after them.", "values": {"formation_energy_eV_per_atom": -1.523, "energy_above_hull_meV_per_atom": 136, "cohesive_energy_eV_per_atom": 3.67, "band_gap_eV": 1.18, "gap_is_direct": true, "least_direct_gap_eV": 1.18, "density_g_per_cm3": 3.85, "volume_Å3_per_atom": 30.89, "magnetic_order": "none", "formation_energy_with_spin_orbit_eV_per_atom": -1.513, "band_gap_with_spin_orbit_eV": 1.02, "least_direct_gap_with_spin_orbit_eV": 1.03, "dimensions_of_bonding": 2, "is_polar": false, "nearest_neighbours_Å": {"Pa–Cl": 2.52, "Ga–Cl": 2.61, "Tl–Cl": 3.18}, "neighbours": {"Tl": "8 Cl (2 at 3.18, 4 at 3.26 and 2 at 3.76 Å)", "Ga": "2 Cl at 2.61 Å (85° apart) [4 more Cl at 3.33 to 3.36 Å]", "Pa": "6 Cl (2 at 2.52 and 4 at 2.58 Å) [PaCl₆ octahedron, angles 86 to 94°]", "Cl1": "2 Ga at 2.61 Å (95° apart) and 2 Tl at 3.18 and 3.76 Å", "Cl2": "1 Pa at 2.52 Å", "Cl3": "1 Pa at 2.58 Å and 1 Tl at 3.26 Å"}, "shortest_distances_of_other_pairs_Å": {"Ga–Ga": 3.87}, "lowest_mixture_of_other_formulas": [{"formula": "TlGaCl4", "space_group": "Pnma", "share_of_atoms": 0.5, "formation_energy_eV_per_atom": -1.405, "structure_is_from": "the Materials Project"}, {"formula": "PaCl4", "space_group": "I4_1/amd", "share_of_atoms": 0.417, "formation_energy_eV_per_atom": -2.295, "structure_is_from": "the Materials Project"}, {"formula": "Ga", "share_of_atoms": 0.083}], "energy_above_that_mixture_meV_per_atom": 136}, "structure": {"cell": {"a": 7.187, "b": 9.231, "c": 5.884, "beta": 108.24}, "sites": [["Tl", "1a", 0, 0, 0], ["Ga", "2l", 0.5, 0.2094, 0.5], ["Pa", "1b", 0, 0.5, 0], ["Cl", "2m", 0.2689, 0, 0.5448], ["Cl", "2n", 0.2136, 0.5, 0.4314], ["Cl", "4o", 0.2262, 0.2964, 0.9412]], "relaxed_in": "r²SCAN+rVV10", "before_relaxation": {"source": "a calculated one from the Alexandria database", "space_group": "P2/m", "cell": {"a": 6.958, "b": 9.203, "c": 7.11, "beta": 91.54}, "sites": [["Tl", "1a", 0, 0, 0], ["Ga", "2l", 0.5, 0.2121, 0.5], ["Pa", "1b", 0, 0.5, 0], ["Cl", "2m", 0.2939, 0, 0.3489], ["Cl", "2n", 0.2055, 0.5, 0.2999], ["Cl", "4o", 0.2148, 0.2993, 0.8635]]}}, "notes_on_the_results": {"notes": ["DFT reaches this structure both by itself and after a learned potential has taken the relaxation's first steps. No distortion of lower symmetry was looked for, except any that an order of spins or orbitals brings, so the crystal may be unstable against one.", "The crystal's relaxation moved far from the starting structure.", "Through its 8 Cl, Tl shares edges with 2 Tl and 2 Pa. Through its 6 Cl, Pa shares edges with 2 Tl. That count leaves out Ga.", "The strongest bonds, judged by their lengths, form layers, and the shortest contact between those is Cl–Cl at 3.41 Å.", "The formation energy is relative to hcp Tl, α-Ga, tetragonal Pa and Cl₂ molecules.", "No moments survive from a start with parallel spins.", "The band gap is direct, at the zone-boundary point k = (0.5, 0, −0.5). The valence bands are as high at a point near k = (0.35, 0, −0.27), to within 0.01 eV. Here k is in the reciprocal axes of the conventional cell."]}, "run_times": {"relaxation_and_ground_state": ["The learned potential PET-MAD, first guess at the structure, which DFT may not use (12 atoms): 12 s on 4 vCPUs (AMD EPYC).", "r²SCAN+rVV10 single point, 3 runs (12 atoms): from 10 s (20 k-points) to 33 s (24 k-points, spin-polarised) on 4 vCPUs (Intel Xeon), summing to 72 s.", "r²SCAN+rVV10 relaxation, 5 runs (12 atoms): from 9 s (36 k-points, 2 steps) to 24 s (16 k-points, 11 steps) on 16 vCPUs (Intel Xeon), summing to 82 s.", "r²SCAN+rVV10 single point with band energies, 2 runs (12 atoms, 36 k-points): 9 s (bands at 22 k-points) and 14 s (bands at 77 k-points) on 16 vCPUs (Intel Xeon).", "r²SCAN+rVV10 single point with band energies (12 atoms, 36 k-points, bands at 20 k-points): 16 s on 4 vCPUs (Intel Xeon).", "r²SCAN+rVV10+SOC single point with band energies, 2 runs (12 atoms, 20 k-points): 16 s (bands at 12 k-points) and 19 s (with a search for the band edges over many further k-points) on 16 vCPUs (Intel Xeon).", "Together these used 44 vCPU-minutes."]}}